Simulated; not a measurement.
{"material": "amorphous C₃₄Si₃₄H₃₂ at 2.197 g/cm³", "family": "covalent amorphous films", "design": {"base": "Si", "second": "H", "second_percent": 32, "third": "C", "third_percent": 34, "fourth": null, "fourth_percent": 0, "packing": 95}, "nominal_atomic_percent": {"C": 34.0, "H": 32.0, "Si": 34.0}, "method": "One cell of this glass, which learned potentials quenched from the melt and DFT then relaxed. One cell's values scatter about the glass's. Springs hindered gas molecules from forming while it was hot, and where there is Si they also hinder any O from bonding to C or H. The density is an input. So fast a quench leaves far more dangling bonds than a real film has, and the composition may really crystallise or unmix. VASP then calculated the cells in r²SCAN+rVV10 at one k-point, without spin. A cell counts as relaxed if no force is over 0.15 eV/Å. A learned potential proposes how the ions follow a strain or a field, and directions in which it slides are pinned. That can leave one cell's modulus a fifth too high. The moduli are Voigt's averages, an upper bound. Neighbours are counted within 0.4 Å of the sum of their covalent radii but not across four-membered rings, and their means are over the atoms other than hydrogen. The mean bond length averages each kind of bond's median, and leaves out bonds to hydrogen. The formation energy is from the elements' crystals and molecules, whose runs had their own cutoff and k-meshes, with no correction. The electrons' responses are plain r²SCAN's. The spectrum is of independent electrons on a finer mesh, with the empty bands raised by HSE06's shift. The index is at 633 nm, from ε∞ in a finite field, with that spectrum's dispersion. A defect's absorption can pull a cell's index below √ε∞.", "check_against_measurements": {"summary": "Against measurements on deposited films, at their measured densities, this method's mean error, and its root-mean-square error in a change, were: Young's modulus 15% high and 31% (9 cases, and 4 with no value); index 31% high and 76% (10 cases, and 7 with no value); dielectric constant κ 4% low and 23% (13 cases, and 1 with no value). Over amorphous materials of all sorts, they were 1% high and 2% for 50 bond lengths, and 1% high and 13% for 53 coordination numbers. The index did no better than predicting no change. No formation energy or thermal conductivity was compared.", "properties": {"Young's modulus": {"bar": "missed, with an error in a change of 31%, against a bar of 22% and 143% for predicting no change", "least_change_taken_as_resolved": "37%"}, "dielectric constant κ": {"bar": "missed, with an error in a change of 23%, against a bar of 15% and 40% for predicting no change", "least_change_taken_as_resolved": "27%"}, "mean bond length": {"bar": "missed, with an error in a change of 2.7% among films, against a bar of 2% and 22% for predicting no change", "least_change_taken_as_resolved": "4%"}, "mean coordination number": {"bar": "missed, with an error in a change of 13% (15% among films), against a bar of 10% and 69% for predicting no change", "least_change_taken_as_resolved": "17%"}}, "failed": {"refractive index": "an error in a change of 76%, against a bar of 3.5% and 18% for predicting no change"}}, "atoms_in_the_cell": {"C": 44, "H": 42, "Si": 44}, "density_g_per_cm3": 2.197, "youngs_modulus_gpa": 143.012, "mean_coordination": 3.977, "mean_bond_length_angstrom": 1.921, "formation_energy_ev_per_atom": 0.017, "pressure_gpa": -5.018, "bulk_modulus_gpa": 70.348, "shear_modulus_gpa": 61.58, "failures": [], "structure_from_the_learned_potential": {"cubic_cell_side_angstrom": 11.094, "positions_angstrom": {"C": [[1.027, 4.467, 3.272], [9.209, 0.223, 1.861], [3.2, 6.642, 1.768], [3.025, 2.123, 8.578], [10.89, 8.36, 5.846], [7.992, 10.842, 10.115], [4.838, 6.679, 8.851], [3.326, 9.628, 1.847], [1.327, 10.802, 7.223], [7.091, 2.907, 1.861], [8.943, 2.519, 11.006], [9.481, 10.942, 7.387], [6.23, 11.008, 1.805], [2.199, 4.681, 8.759], [2.699, 6.671, 4.571], [10.956, 0.394, 10.394], [4.472, 4.349, 3.103], [10.075, 5.158, 9.321], [9.464, 5.114, 1.326], [1.251, 1.132, 1.875], [9.615, 2.625, 5.786], [3.991, 4.398, 10.808], [3.117, 4.49, 5.942], [7.788, 0.24, 4.755], [8.341, 5.247, 7.042], [7.928, 8.239, 5.82], [8.017, 2.538, 8.252], [0.448, 4.961, 6.383], [0.776, 3.373, 0.127], [10.144, 2.74, 2.945], [6.765, 3.243, 5.145], [10.701, 11.039, 4.552], [5.67, 9.111, 3.841], [5.651, 0.784, 7.469], [7.127, 4.84, 10.13], [2.649, 1.433, 4.894], [5.759, 6.085, 5.403], [9.131, 5.478, 4.508], [7.867, 7.739, 8.997], [1.401, 2.099, 5.51], [11.087, 2.509, 8.363], [5.83, 1.954, 10.27], [5.324, 4.002, 7.929], [6.433, 10.44, 7.48]], "H": [[3.757, 8.441, 10.701], [1.338, 10.262, 8.178], [8.703, 9.312, 3.438], [0.658, 6.095, 0.202], [1.612, 0.664, 2.786], [4.148, 10.891, 9.605], [5.254, 1.918, 3.425], [5.118, 0.517, 4.423], [9.174, 6.172, 1.371], [9.715, 7.813, 3.484], [1.456, 8.294, 0.301], [10.663, 7.613, 8.483], [2.792, 9.669, 2.796], [6.328, 7.266, 0.093], [0.241, 9.713, 1.435], [3.867, 7.112, 2.512], [7.202, 7.024, 3.454], [3.537, 1.635, 5.498], [9.971, 7.483, 10.789], [2.58, 0.346, 4.802], [0.706, 8.25, 5.243], [10.114, 9.196, 9.463], [3.643, 3.629, 3.137], [8.0, 8.977, 1.021], [2.982, 7.729, 4.515], [2.252, 10.502, 6.72], [0.475, 10.667, 3.994], [11.08, 7.831, 6.78], [5.679, 9.758, 7.069], [2.251, 7.028, 7.286], [4.406, 1.969, 1.455], [5.709, 5.765, 1.265], [3.13, 10.547, 1.299], [4.625, 7.741, 8.695], [4.929, 0.656, 6.657], [5.611, 8.359, 1.181], [2.892, 1.802, 3.897], [2.08, 1.06, 1.166], [2.464, 6.79, 10.311], [0.68, 7.116, 2.714], [0.873, 0.15, 10.041], [5.781, 9.236, 9.889]], "Si": [[8.393, 4.393, 8.727], [8.034, 4.077, 0.555], [10.87, 10.25, 6.275], [6.403, 2.597, 7.184], [0.724, 2.939, 2.01], [7.013, 9.577, 9.146], [3.347, 5.822, 9.664], [6.552, 6.65, 9.881], [2.438, 3.437, 10.127], [7.683, 7.028, 7.29], [1.446, 1.59, 7.498], [5.557, 3.8, 9.872], [4.347, 5.215, 1.41], [9.562, 1.827, 7.46], [9.797, 4.631, 5.99], [2.86, 8.193, 0.755], [6.508, 7.736, 4.582], [1.814, 6.193, 2.995], [0.42, 4.437, 8.196], [4.169, 5.396, 4.685], [10.949, 0.013, 1.139], [10.077, 4.616, 3.082], [5.944, 3.196, 3.378], [6.204, 10.819, 3.825], [5.637, 5.881, 7.345], [9.677, 10.579, 9.329], [10.814, 4.975, 11.07], [2.032, 6.047, 6.205], [5.166, 9.417, 2.106], [1.493, 3.902, 5.165], [9.651, 7.082, 9.4], [10.703, 2.234, 10.241], [4.578, 1.097, 9.03], [9.446, 7.494, 4.888], [9.145, 10.687, 3.612], [7.386, 5.009, 5.357], [10.82, 1.816, 4.631], [7.934, 10.213, 6.369], [5.796, 1.618, 1.072], [8.063, 2.022, 5.08], [3.461, 3.761, 7.624], [7.836, 10.451, 0.928], [7.657, 1.616, 9.89], [8.842, 2.023, 1.785]]}}, "structure_relaxed_by_dft": {"cubic_cell_side_angstrom": 11.094, "positions_angstrom": {"C": [[1.026, 4.465, 3.27], [9.214, 0.202, 1.866], [3.191, 6.648, 1.744], [3.023, 2.122, 8.601], [10.902, 8.334, 5.863], [7.985, 10.842, 10.122], [4.829, 6.685, 8.853], [3.321, 9.642, 1.825], [1.339, 10.791, 7.234], [7.09, 2.909, 1.869], [8.935, 2.512, 11.01], [9.48, 10.941, 7.397], [6.224, 11.017, 1.824], [2.195, 4.684, 8.749], [2.719, 6.671, 4.562], [10.949, 0.401, 10.397], [4.469, 4.349, 3.09], [10.076, 5.165, 9.314], [9.482, 5.107, 1.32], [1.259, 1.131, 1.873], [9.615, 2.63, 5.78], [3.987, 4.408, 10.801], [3.127, 4.487, 5.927], [7.792, 0.25, 4.762], [8.353, 5.243, 7.04], [7.93, 8.243, 5.82], [8.013, 2.538, 8.251], [0.458, 4.957, 6.367], [0.779, 3.371, 0.122], [10.144, 2.726, 2.958], [6.755, 3.236, 5.136], [10.705, 11.016, 4.567], [5.652, 9.121, 3.854], [5.636, 0.776, 7.475], [7.127, 4.848, 10.132], [2.665, 1.445, 4.905], [5.768, 6.087, 5.384], [9.123, 5.484, 4.502], [7.871, 7.746, 9.002], [1.407, 2.099, 5.514], [11.081, 2.52, 8.362], [5.821, 1.959, 10.279], [5.317, 4.01, 7.922], [6.42, 10.43, 7.478]], "H": [[3.751, 8.446, 10.675], [1.358, 10.238, 8.184], [8.696, 9.29, 3.453], [0.682, 6.105, 0.179], [1.629, 0.654, 2.779], [4.144, 10.882, 9.648], [5.244, 1.893, 3.395], [5.144, 0.568, 4.48], [9.204, 6.172, 1.371], [9.723, 7.809, 3.492], [1.446, 8.279, 0.256], [10.674, 7.642, 8.496], [2.78, 9.717, 2.775], [6.315, 7.283, 0.104], [0.259, 9.698, 1.443], [3.858, 7.114, 2.497], [7.227, 7.024, 3.442], [3.551, 1.663, 5.516], [9.995, 7.492, 10.805], [2.596, 0.354, 4.821], [0.719, 8.258, 5.246], [10.147, 9.199, 9.478], [3.633, 3.631, 3.117], [7.977, 8.959, 1.021], [3.001, 7.73, 4.498], [2.268, 10.507, 6.718], [0.482, 10.642, 4.007], [0.018, 7.798, 6.794], [5.674, 9.735, 7.058], [2.254, 7.035, 7.29], [4.376, 1.997, 1.443], [5.723, 5.769, 1.255], [3.155, 10.559, 1.255], [4.616, 7.756, 8.727], [4.9, 0.65, 6.668], [5.594, 8.349, 1.186], [2.918, 1.817, 3.906], [2.082, 1.07, 1.148], [2.444, 6.803, 10.3], [0.67, 7.115, 2.734], [0.869, 0.162, 10.039], [5.777, 9.232, 9.923]], "Si": [[8.392, 4.395, 8.725], [8.034, 4.083, 0.56], [10.876, 10.232, 6.295], [6.387, 2.588, 7.187], [0.72, 2.932, 2.007], [7.0, 9.572, 9.152], [3.338, 5.834, 9.659], [6.544, 6.661, 9.892], [2.44, 3.432, 10.115], [7.667, 7.03, 7.286], [1.444, 1.585, 7.519], [5.554, 3.806, 9.868], [4.353, 5.223, 1.401], [9.557, 1.831, 7.456], [9.798, 4.63, 5.988], [2.851, 8.208, 0.737], [6.51, 7.741, 4.558], [1.824, 6.196, 2.988], [0.42, 4.443, 8.181], [4.182, 5.398, 4.666], [10.955, 0.004, 1.144], [10.083, 4.614, 3.08], [5.926, 3.181, 3.382], [6.186, 10.828, 3.849], [5.632, 5.897, 7.331], [9.674, 10.575, 9.335], [10.831, 4.982, 11.062], [2.038, 6.058, 6.195], [5.161, 9.409, 2.121], [1.491, 3.907, 5.162], [9.657, 7.096, 9.414], [10.7, 2.238, 10.241], [4.578, 1.085, 9.051], [9.449, 7.48, 4.901], [9.147, 10.669, 3.622], [7.387, 5.0, 5.356], [10.824, 1.8, 4.633], [7.935, 10.208, 6.375], [5.777, 1.626, 1.08], [8.065, 2.029, 5.076], [3.454, 3.763, 7.624], [7.829, 10.439, 0.934], [7.643, 1.616, 9.889], [8.838, 2.004, 1.781]]}}, "run_times": ["melt and quenches on learned NEPs in LAMMPS, and an anneal on PET-MAD-S 1.6, 6 runs (126 to 132 atoms): 7,322 to 9,594 s each on 4 vCPUs (AMD EPYC).", "r²SCAN+rVV10 relaxation in VASP, 6 runs (126 to 132 atoms): 250 to 806 s each on 16 vCPUs (AMD EPYC, Intel Xeon).", "r²SCAN response to a field in VASP, with no result: 79 s on 16 vCPUs (Intel Xeon).", "r²SCAN+rVV10 elastic constants in VASP, 6 runs (126 to 132 atoms): 609 to 1,499 s each on 16 vCPUs (AMD EPYC, Intel Xeon).", "HSE06 levels in VASP, 4 runs (126 to 132 atoms): 65 to 230 s each on 16 vCPUs (AMD EPYC).", "r²SCAN optical spectrum in VASP, 4 runs (126 to 132 atoms): 372 to 681 s each on 16 vCPUs (AMD EPYC, Intel Xeon).", "r²SCAN response to a field in VASP, 3 runs (126 to 132 atoms): 1,120 to 1,409 s each on 16 vCPUs (AMD EPYC).", "r²SCAN+rVV10 force constants in VASP, 3 runs (126 to 132 atoms): 779 to 1,076 s each on 16 vCPUs (AMD EPYC)."]}